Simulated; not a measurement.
{"formula": "CrPd3", "space_group": "I4/mmm", "property": "optical response and colour of a metal", "method": {"name": "r²SCAN", "program": "dft", "known_error": "In our tests on 21 metals, its reflectance near 633 nm missed the measured one by 4 percentage points in the median, but by 19 to 28 in copper, TiN and AuAl₂, and in an earlier test by 38 in VN."}, "notes": ["The spectrum is that of independent particles, without local fields or spin–orbit coupling. The free electrons' damping isn't calculated, but taken as 0.1 eV. The transitions between bands are smeared by 0.1 eV, and their lifetimes, which would smooth peaks and dips, are left out.", "A reflectance is a flat surface's at normal incidence, and the colour is that of its mirror reflection in daylight. They and ε are means over polarisations. The film is free-standing and has that mean ε, and the sunlight is AM1.5G. The sphere is far smaller than the wavelength, and a value for a range is a mean over photon energy.", "These are the figures of the magnetic order that is given, and can change much with that order. The plasma energy and colour can be far off if the moments are false.", "The lowest plasmon is taken as the first energy at which ε₁ rises through zero with an ε₂ under 2, or under 5 if that zero is sharp. The strongest peak of energy loss can lie far higher. Over 8 eV ε₁ often grazes zero, so the plasmon can be many eV wide, and another zero could have counted. Its energy hasn't been tested against measurement.", "The remaining notes are on the crystal's structure and ground state.", "r²SCAN puts the magnetic metals Cr, Fe and Co too low in energy beside many of their compounds, so one that has been made can seem unstable, most of all where that element is among its competing phases.", "r²SCAN can give a metal moments that are too large, or that the real one lacks, and can choose the wrong order."], "structure": {"cell": {"a": 3.882, "c": 7.826}, "sites": [["Cr", "2a", 0, 0, 0], ["Pd", "2b", 0, 0, 0.5], ["Pd", "4d", 0, 0.5, 0.25]], "relaxed_in": "r²SCAN", "starting_structure": "a calculated one from the Alexandria database"}, "values": {"unscreened_plasma_energy_of_free_electrons_eV": 4.62, "least_unscreened_plasma_energy_over_polarisations_eV": 4.13, "polarisation_of_plasmon_and_onset": "across c", "lowest_plasmon_eV": 8.15, "interband_onset_eV": null, "reflectance_percent": {"450 nm": 54, "550 nm": 58, "633 nm": 65, "650 nm": 66}, "permittivity_at_633_nm": {"ε1": -10, "ε2": 16}, "interband_ε2": {"0.5 eV": 128, "0.75 eV": 56, "1 eV": 35, "1.25 eV": 26, "1.5 eV": 22, "2 eV": 15, "3 eV": 11, "5 eV": 6.7}, "plasmonic_quality_−ε1/ε2_at_633_nm": 0.63, "colour_CIELAB": {"L*": 81, "a*": 3, "b*": 5, "C*": 6}, "sunlight_absorbed_by_an_opaque_piece_percent": 31, "daylight_through_a_10_nm_film_percent": 28, "width_of_hyperbolic_range_eV": 0.0, "absorption_of_a_small_sphere_in_water_um2_per_um3": {"400 to 700 nm": 19, "700 to 1350 nm": 4.0}, "mean_interband_ε2_from_800_to_2500_nm": 45}, "ground_state": {"method": "r²SCAN", "program": "dft", "energy_above_hull_meV_per_atom": 15, "magnetic_order": "antiferromagnetic"}, "notes_on_the_results": {"notes": ["The free electrons' plasma energy is 4.62 eV (4.8 across c and 4.1 along c). The plasmon is given for light polarised across c, where the crystal conducts best. With the transitions between bands, the lowest plasmon lies at 8.15 eV, where that polarisation's ε₁ rises through zero and ε₂, with the free electrons' part, is 1.8.", "For light polarised across c, the ε₂ of the transitions between bands is already over 1 at 0.3 eV, the lowest energy that is looked at, so no onset is given. A clear window, in which it stays under 1 just above the plasmon, is looked for only where the plasmon lies under 5 eV.", "At 633 nm, depending on the polarisation, it reflects 64% across c and 67% along c, a contrast of 3 points.", "The absorption of a small sphere of it in water has no strong, clear peak between 0.5 and 5 eV, but rises to 80 μm² per μm³ by 5 eV. The sphere's plasmon needs ε₁ near −3.5 and a small ε₂.", "The remaining notes are on the crystal's structure and ground state.", "The crystal lies 15 meV per atom above another structure of this formula, one from the Materials Project in space group Pm-3m."]}, "run_times": {"this_property": ["r²SCAN single point with independent-particle optics (8 atoms, 810 k-points, 405-point k-mesh for the optics, 146 bands, k·p interpolation between the k-points, spin-polarised): 2.9 min on 16 vCPUs (Intel Xeon)."]}}